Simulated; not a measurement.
{"formula": "Sc4Mg3", "space_group": "I4/mmm", "property": "altermagnetism and spin splitting", "method": {"name": "r²SCAN", "program": "dft", "known_error": "Its classing of a given order agreed with a second analysis for all 137 antiferromagnets in our tests, so it is as sure as the calculated order and structure."}, "notes": ["The remaining notes are on the crystal's structure and ground state.", "r²SCAN can give a metal moments that are too large, or that the real one lacks, and can choose the wrong order."], "caution": "The crystal's structure or ground state is in some doubt; see the notes after the results.", "values": {"is_altermagnet": false, "largest_spin_moment_within_a_sphere_μB": 0.39}, "structure": {"cell": {"a": 3.275, "c": 31.203}, "sites": [["Sc", "4e", 0, 0, 0.1435], ["Sc", "4e", 0, 0, 0.4281], ["Mg", "2a", 0, 0, 0], ["Mg", "4e", 0, 0, 0.2837]], "relaxed_in": "r²SCAN", "starting_structure": "a calculated one from the Alexandria database"}, "ground_state": {"method": "r²SCAN", "program": "dft", "energy_above_hull_meV_per_atom": 0, "magnetic_order": "antiferromagnetic", "kind_of_order_is_decided_in_this_method": false}, "notes_on_the_results": {"notes": ["In the calculated order, spins are parallel out to 6.55 Å, and opposed in all of the Sc1–Sc1 pairs at 7.04 Å and in none of the Sc1–Sc2 pairs at 7.11 Å. An element's sites are numbered as they come in the structure. The real crystal's pattern can be another.", "It isn't an altermagnet, since a translation takes one spin's atoms to the other's, which makes the two spins' bands the same at every k-point. None of the orders that were searched is one.", "The remaining notes are on the crystal's structure and ground state.", "The magnetic order is undecided, since the lowest states are too close to rank with confidence."]}}